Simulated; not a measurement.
{"formula": "Ag2Zn2F7", "space_group": "P-1", "property": "magnetic ground state among collinear orders", "method": {"name": "r²SCAN", "program": "dft", "known_error": "On insulators without a U in our tests, it told rightly whether a magnet has a net moment or is an antiferromagnet in 124 of 135, missed measured ordered moments by 0.4 μB on average, and gave an order to 9 of 22 that really have none. Its competing phases and elements may have used any of our builds. Put on one zero, their energies agreed within 0.13 meV per atom in nine of ten, but about one magnetic run in fifty ended in another state."}, "notes": ["The moments are spins alone, and a site's is that within a sphere whose radius is about 0.4 of its atom's shortest bond.", "A label such as F2 counts that element's sites, in the structure's order."], "caution": "Some of these results are doubtful; see the notes after them.", "structure": {"cell": {"a": 5.279, "b": 5.367, "c": 5.688, "alpha": 80.65, "beta": 82.02, "gamma": 81.41}, "sites": [["Ag", "2i", 0.2729, 0.28, 0.5235], ["Zn", "2i", 0.2341, 0.6847, 0.9605], ["F", "1a", 0, 0, 0], ["F", "2i", 0.008, 0.5302, 0.7661], ["F", "2i", 0.437, 0.9112, 0.7183], ["F", "2i", 0.4782, 0.5898, 0.2005]], "relaxed_in": "r²SCAN", "starting_structure": "a calculated one from the Alexandria database"}, "values": {"magnetic_order": "ferromagnetic", "kind_of_order_is_decided_in_this_method": false, "net_moment_μB_per_formula_unit": 1.0, "magnetisation_T": 0.075, "site_moments_μB": {"Ag": 0.31, "F2": 0.04, "F3": 0.12}, "list_of_orders_from_another_structure_or_filling": [{"order": "parallel spins", "energy_meV_per_magnetic_atom": 0}, {"order": "spins opposed in none of the Ag–Ag pairs at 3.50 Å, all at 3.61 Å and none at 5.69 Å", "energy_meV_per_magnetic_atom": 0.7}, {"order": "spins opposed in none of the Ag–Ag pairs at 3.50 Å, none at 3.61 Å and all at 5.69 Å", "energy_meV_per_magnetic_atom": 0.8}, {"order": "spins opposed in none of the Ag–Ag pairs at 3.50 Å, all at 3.61 Å and all at 5.69 Å", "energy_meV_per_magnetic_atom": 0.9}, {"order": "spins opposed in all of the Ag–Ag pairs at 3.50 Å, none at 3.61 Å and none at 5.69 Å", "energy_meV_per_magnetic_atom": 50}]}, "ground_state": {"method": "r²SCAN", "program": "dft", "energy_above_hull_meV_per_atom": 82}, "notes_on_the_results": {"notes": ["By their coarse meshes of k-points, the list's energies can be several meV off.", "The runs in the list of orders had another structure, spin state or filling of the orbitals than the ground state, so their energies don't measure the coupling of its spins.", "The crystal's relaxation began in space group C2/m with 11 atoms in the primitive cell, and didn't keep that symmetry.", "Another structure of this formula, one from Alexandria in space group Fd-3m, lies 71 meV per atom below the crystal.", "The magnetic order is undecided, since the lowest states are too close to rank with confidence. One of them has opposed spins and no net moment, and the values are for another.", "This is the lowest state found from 22 collinear starts. The list's distances and energies, per Ag, are from rougher runs with fewer k-points, on one structure from earlier in the search, far from the final one. With the two compared states relaxed and with the full k-points, the best other state (spins opposed in half of the pairs at 3.50 Å, none at 3.61 Å and none at 5.69 Å) lies 0.3 meV per Ag higher. The gap depends on the order: in r²SCAN and on the same k-points, another state, with opposed spins and no net moment, has a gap that is 0.17 eV wider. The list leaves out further states, from +9.4 up.", "Parallel spins gain 45 meV per Ag by a distortion that changes the crystal's symmetry, to which an opposed order led, and the comparison allows for that.", "Without a U, the gap in r²SCAN of a compound with moments on an open d shell can be several times too narrow."]}}